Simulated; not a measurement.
{"formula": "Ba3CuOs2O9", "space_group": "C2/m", "property": "band gap", "method": {"name": "HSE06, without phonons or spin–orbit coupling", "program": "dft", "known_error": "In our tests on 44 magnetic insulators of 3d metals, HSE06 missed the measured gap, mostly an edge of absorption, by 0.7 eV on average, and was usually too wide."}, "notes": ["Whether the gap is direct is judged in the zone of the magnetic cell, which is twice as large as the crystal's primitive cell and folds its bands.", "HSE06 with spin–orbit coupling isn't set up here for magnets.", "Spin–orbit coupling, which is left out, may change this gap.", "The remaining notes are on the crystal's structure and ground state.", "r²SCAN binds monovalent Cu in oxides too weakly against divalent Cu and the metal, by about 0.1 eV for each Cu atom in our test against measurement. So it makes Cu₂O unstable against CuO and Cu, though the real one is stable.", "Without a U, r²SCAN can turn an insulating oxide or halide with moments into a metal.", "The magnetic orders were compared without spin–orbit coupling, which is strong on Os, and can change which is lowest.", "r²SCAN can give a metal moments that are too large, or that the real one lacks, and can choose the wrong order."], "caution": "Some of these results are doubtful; see the notes after them.", "values": {"band_gap_eV": 1.62, "gap_type": "indirect", "least_direct_gap_eV": 1.69, "band_gap_with_spin_orbit_eV": null}, "structure": {"cell": {"a": 10.127, "b": 5.606, "c": 7.036, "beta": 93.54}, "sites": [["Ba", "2a", 0, 0, 0], ["Ba", "4i", 0.3333, 0, 0.6588], ["Cu", "2c", 0, 0, 0.5], ["Os", "4i", 0.3358, 0, 0.1667], ["O", "2b", 0, 0.5, 0], ["O", "4e", 0.25, 0.25, 0], ["O", "4i", 0.186, 0, 0.317], ["O", "8j", 0.0802, 0.2554, 0.6767]], "relaxed_in": "r²SCAN", "starting_structure": "a calculated one from the Alexandria database"}, "ground_state": {"method": "r²SCAN", "program": "dft", "energy_above_hull_meV_per_atom": 4, "band_gap_eV": 0.0, "band_gap_with_spin_orbit_eV": 0.0, "magnetic_order": "antiferromagnetic", "kind_of_order_is_decided_in_this_method": false}, "notes_on_the_results": {"notes": ["HSE06 can hold up moments and open a false gap in a compound of a 4d or 5d metal that is really a metal, as many ruthenates and molybdates are.", "The structure was relaxed as a metal's, since r²SCAN leaves it no gap.", "The remaining notes are on the crystal's structure and ground state.", "The crystal's relaxation began in space group P-3m1 with 15 atoms in the primitive cell, and didn't keep that symmetry.", "The magnetic order is undecided, since the lowest states are too close to rank with confidence.", "The magnetic order is in doubt, since the runs that ranked the orders may have filled the orbitals differently.", "The ground state's Fermi level lies about 0.2 eV below a gap of about 0.7 eV, with 2 holes between them for every 30 atoms."]}, "run_times": {"this_property": ["HSE06 single point with band energies (30 atoms, 48 k-points, bands at 8 k-points, spin-polarised): 1.7 min on 32 vCPUs (Intel Xeon)."]}}